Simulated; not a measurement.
{"formula": "CaErAgTe3", "space_group": "P2_1/m", "property": "relaxed structure and formation energy", "method": {"name": "r²SCAN+rVV10", "program": "our DFT code"}, "notes": ["A learned potential took the relaxation's first steps, and DFT finished it. No distortion of lower symmetry was looked for, except any that an order of spins or orbitals brings, so the crystal may be unstable against one.", "The values with spin–orbit coupling rest on a further run, with no atom moved. All the others leave it out. In our tests on six compounds, our DFT code and VASP differed by 0.01 eV per atom on average in the coupling's effect on the formation energy.", "The hull is built from a list of measured and predicted phases of these elements, in the same method. Most of those were relaxed by a learned potential and then loosely by DFT, which in a few left the potential's cell as it was.", "A label such as Te1 counts that element's sites, in the structure's order.", "Our list of phases has no other structure of this formula, so none was compared.", "Er is calculated as trivalent, with its 4f electrons held in the core, so their moment and levels are left out. Its PAW file is pslibrary's, regenerated with an added f projector that was set by agreement with VASP.", "Holding 4f in the core leaves false steps in formation energy from one lanthanide to the next. The energy above the hull mostly cancels these steps. A frozen 4f shell overstates the lanthanides' contraction. In our r²SCAN tests against measured cells, insulators' volumes were typically 2% too large with Pr or Nd and 1 to 2% too small with Dy to Tm, against 0.5% too large with Y, La or Lu.", "r²SCAN+rVV10 puts Cu's and Ag's filled d levels too high, so such a compound's gap is typically 0.6 to 1.1 eV too narrow, and can close.", "With spin–orbit coupling a gap in r²SCAN+rVV10 is usually too narrow, so it needn't be nearer the real one than the gap without.", "Its values with spin–orbit coupling are our DFT code's without it, plus the changes that VASP finds in r²SCAN, since our DFT code can't add it with our PAW files that hold 4f electrons in the core."], "values": {"formation_energy_eV_per_atom": -1.345, "energy_above_hull_meV_per_atom": 5, "band_gap_eV": 0.81, "gap_is_direct": false, "least_direct_gap_eV": 0.92, "density_g_per_cm3": 6.61, "volume_Å3_per_atom": 29.24, "magnetic_order_without_4f_moments": "none", "formation_energy_with_spin_orbit_eV_per_atom": -1.332, "band_gap_with_spin_orbit_eV": 0.66, "least_direct_gap_with_spin_orbit_eV": 0.81, "dimensions_of_bonding": 3, "is_polar": false, "nearest_neighbours_Å": {"Ag–Te": 2.78, "Er–Te": 3.03, "Ca–Te": 3.21}, "neighbours": {"Ag": "4 Te (1 at 2.78, 2 at 2.86 and 1 at 2.99 Å), 2 Ag at 2.87 Å, 2 Er at 3.50 Å and 1 Ca at 3.53 Å", "Ca": "6 Te (2 at 3.21 and 4 at 3.24 Å) and 1 Ag at 3.53 Å [CaTe₆ trigonal prism]", "Er": "6 Te (2 at 3.03, 3 at 3.04 and 1 at 3.10 Å) and 2 Ag at 3.50 Å [ErTe₆ octahedron, angles 84 to 101°]", "Te1": "1 Ag at 2.78 Å, 2 Er at 3.03 Å and 2 Ca at 3.24 Å", "Te2": "3 Er (2 at 3.04 and 1 at 3.10 Å) and 2 Ca at 3.21 Å", "Te3": "3 Ag (2 at 2.86 and 1 at 2.99 Å), 1 Er at 3.04 Å and 2 Ca at 3.24 Å"}, "lowest_mixture_of_other_formulas": [{"formula": "ErAgTe2", "space_group": "P-42_1m", "share_of_atoms": 0.667, "formation_energy_eV_per_atom": -1.06, "structure_is_from": "the Materials Project"}, {"formula": "CaTe", "space_group": "Fm-3m", "share_of_atoms": 0.333, "formation_energy_eV_per_atom": -1.927, "structure_is_from": "the Materials Project"}], "energy_above_that_mixture_meV_per_atom": 5}, "structure": {"cell": {"a": 8.381, "b": 4.267, "c": 10.095, "beta": 103.67}, "sites": [["Ag", "2e", 0.0832, 0.25, 0.0836], ["Ca", "2e", 0.2119, 0.25, 0.7748], ["Er", "2e", 0.6816, 0.25, 0.6708], ["Te", "2e", 0.0721, 0.25, 0.3569], ["Te", "2e", 0.5821, 0.25, 0.3546], ["Te", "2e", 0.7186, 0.25, 0.9773]], "relaxed_in": "r²SCAN+rVV10", "before_relaxation": {"source": "a calculated one from the Alexandria database", "space_group": "P2_1/m", "cell": {"a": 8.463, "b": 4.3, "c": 10.186, "beta": 103.38}, "sites": [["Ag", "2e", 0.0842, 0.25, 0.0863], ["Ca", "2e", 0.2073, 0.25, 0.7742], ["Er", "2e", 0.6801, 0.25, 0.6718], ["Te", "2e", 0.0742, 0.25, 0.3594], ["Te", "2e", 0.5836, 0.25, 0.355], ["Te", "2e", 0.7201, 0.25, 0.9784]]}}, "notes_on_the_results": {"notes": ["Through its 4 Te, Ag shares edges with 2 Ag, 3 Ca and 2 Er, and corners with 2 Ag (Ag–Te–Ag 97°), 2 Ca and 1 Er. Through its 6 Te, Ca shares faces with 2 Ca, edges with 3 Ag and 2 Er, and corners with 2 Ag and 8 Er. Through its 6 Te, Er shares edges with 2 Ag, 2 Ca and 4 Er, and corners with 1 Ag and 8 Ca.", "The formation energy is relative to fcc Ag, fcc Ca, hcp Er (taken without spin, though weak 5d moments would lower that metal by about 20 meV per atom in r²SCAN with 4f frozen) and trigonal Te.", "No moments survive from a start with parallel spins.", "The band gap is indirect, from Γ to the zone-boundary point k = (0, 0, 0.5). The least direct gap lies at a point near k = (0.01, 0, 0.33). Here k is in the reciprocal axes of the conventional cell.", "In VASP's r²SCAN, the gap with spin–orbit coupling is 0.68 eV, against 0.83 eV without it. Its band edges weren't searched for again with spin–orbit coupling, so its gap with that may be too wide."], "on_the_method": {"known_error": "On compounds with a large volume per atom in our tests, it missed measured formation enthalpies by 0.06 eV per atom and volumes by 1.7% on average. Its competing phases and elements may have used any of our builds. Put on one zero, their energies agreed within 0.13 meV per atom in nine of ten, but about one magnetic run in fifty ended in another state."}}, "run_times": {"relaxation_and_ground_state": ["The learned potential PET-OMat, first guess at the structure, which DFT may not use (12 atoms): 9 s on 4 vCPUs (Intel Xeon).", "Our DFT code, r²SCAN+rVV10 single point (12 atoms, 30 k-points, spin-polarised): 32 s on 4 vCPUs (Intel Xeon).", "Our DFT code, r²SCAN+rVV10 single point, 2 runs (12 atoms): 15 s (144 k-points) and 20 s (120 k-points) on 16 vCPUs (Intel Xeon).", "Our DFT code, r²SCAN+rVV10 relaxation (12 atoms, 60 k-points, 6 steps): 19 s on 16 vCPUs (Intel Xeon).", "Our DFT code, r²SCAN+rVV10 single point with band energies, 2 runs (12 atoms, 60 k-points): 16 s (bands at 30 k-points) and 28 s (bands at 120 k-points) on 16 vCPUs (Intel Xeon).", "Our DFT code, r²SCAN+rVV10 single point with band energies (12 atoms, 60 k-points, bands at 10 k-points): 34 s on 4 vCPUs (Intel Xeon)."]}}